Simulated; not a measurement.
{"title": "Diffusion of Ta through NiAl, by Al vacancies", "series": ["Guests in NiAl, on the Al site", "Ta in intermetallic compounds, on a host atom's site"], "method": "Plane-wave PAW DFT in our DFT code, in a neutral periodic cell of the ideal crystal, of fixed size, at 0 K, with no zero-point energy or spin–orbit coupling. The learned potential PET-OMat-S 1.0 proposed starting structures, and gives none of the values. r²SCAN relaxed them with quicker settings: a 2×2×2 k-mesh, a smearing of 0.2 eV, coarser grids, larger cores for a host's late metals, and plane waves that fade out around 390 eV. r²SCAN's energies are single points at those structures, on a 6×6×6 mesh (interpolated from a coarser one) with that cutoff at 510 eV and a search for lower electronic and magnetic states, and are extrapolated from a smearing of 0.1 eV to none. PBEsol, RPBE and optB86b-vdW gave single points on the coarse mesh, with spin only where r²SCAN has moments and with those structures stretched to each one's own lattice, and take r²SCAN's correction for the mesh. Tantalum has 13 valence electrons.", "search": "The potential found 10 forms and tried 67 paths between them. r²SCAN then made 16 relaxations, screened the saddles that could matter by single points, and made 3 climbing-image elastic bands, from bent starts. No saddle's vibrations were calculated. The search allows one vacancy, within 5.2 Å of the guest, and at most one host atom on a wrong site, so it leaves out clusters of vacancies. This is diffusion through the perfect lattice, while in a real film grain boundaries are often much faster.", "definitions": "The migration barrier is the highest saddle of the lowest path found on which the guest can travel without end, over the defect's lowest form. The pair has to travel as a whole, so the vacancy must also get round the guest, or leave it and come back. A binding energy is positive where the two attract. The activation energies are the highest saddle over the lone guest on its site, with and without the cost of making the vacancy, and hold at low temperature while few guests are paired. But where a vacancy costs less than the binding energy, most guests on these sites are paired in equilibrium, so the one with equilibrium vacancies counts from the pair, and equals the migration barrier. Clusters aren't allowed for. A guest that prefers another sort of site has to pay that difference too. A removed host atom goes to a reservoir at either of two limits. Each is where the host meets that pure element (face-centred cubic Ni; face-centred cubic Al) or, if that comes first, where the other element's vacancies cost nothing. Each method has its own limits, which are named as in r²SCAN. These are outer bounds, which ignore antisites, the host's other compounds and any that the guest would form. A relaxation volume is by how much the defect would swell a free crystal, and directions are on the conventional cell's three axes.", "known_errors": "Against measurements, the main method's activation energies with equilibrium vacancies, taken at a pure element's chemical potential or midway between the two and not at these records' narrower limits, were 51% off on average (2.25 eV, and at worst 101% too high, for Mo in MoSi₂) for 10 cases in TiC, ZrC, NbC, NiAl, MoSi₂, TiSi₂, CoSi₂ and TiN, and 9 were too high. That misses our mark for the values. The other functionals erred alike. The cell's size and the search's limits explain a part. The rest, which wasn't tested, is probably that real samples are off stoichiometry, and diffuse by clusters of defects or along boundaries. So diffusion in a real film may be many decades faster. The barrier wasn't checked apart from the other terms. In tests, a final mesh 1.6 times as dense moved 9 barriers by 0.01 eV on average (0.4% of their size, and 0.03 eV at most), and 21 vacancies' formation energies by 0.03 eV on average (1.4% of their size, and 0.13 eV at most). Cells of twice the size moved 14 barriers by 0.09 eV on average (3.0% of their size, and 0.39 eV at most), and 12 vacancies' formation energies by 0.07 eV on average (2.3% of their size, and 0.29 eV at most). VASP in our DFT code's place moved 7 barriers by 0.01 eV on average (0.3% of their size, and 0.02 eV at most), and 4 vacancies' formation energies by 0.01 eV on average (0.3% of their size, and 0.02 eV at most). The search can miss a lower path or form. Of 53 routes that a test searched again, twice as hard and with other potentials, 4 ended with a saddle or a resting form over 0.1 eV lower, and 2 with one that much higher, by up to 23% of the barrier. Binding energies are less sure in proportion. The denser mesh moved 7 of them by 0.03 eV on average (9% of their size, and 0.06 eV at most), and the larger cells moved 10 by 0.04 eV (10%, and 0.14 eV at most).", "doubts": ["Some of these results are doubtful; see the notes after them."], "host": {"name": "NiAl", "structure": "CsCl type", "space_group": "Pm-3m (221)", "r²SCAN lattice constants, Å": [2.864, 2.864, 2.864], "r²SCAN bulk modulus, GPa": 176, "supercell": "108 sites, at least 12.15 Å from their images", "formation energy, eV per atom": {"r²SCAN": -0.67, "PBEsol": -0.67, "RPBE": -0.64, "optB86b-vdW": -0.66}, "r²SCAN mean Bader charges, e": {"Ni": -1.94, "Al": 1.94}, "r²SCAN chemical potentials, in eV from the pure elements'": {"Ni-rich": {"Ni": 0.0, "Al": -1.34}, "Al-rich (where Ni vacancies cost nothing)": {"Ni": -1.06, "Al": -0.29}}}, "values": {"migration barrier, eV": {"r²SCAN": 2.14, "PBEsol": 2.1, "RPBE": 1.9, "optB86b-vdW": 1.99}, "vacancy's formation energy, eV": {"against pure Al": {"r²SCAN": 2.3, "PBEsol": 2.22, "RPBE": 2.08, "optB86b-vdW": 2.13}, "Ni-rich": {"r²SCAN": 0.96, "PBEsol": 0.88, "RPBE": 0.81, "optB86b-vdW": 0.82}, "Al-rich (where Ni vacancies cost nothing)": {"r²SCAN": 2.01, "PBEsol": 2.0, "RPBE": 1.86, "optB86b-vdW": 1.88}}, "activation energy with equilibrium vacancies, eV": {"Ni-rich": {"r²SCAN": 2.77, "PBEsol": 2.64, "RPBE": 2.41, "optB86b-vdW": 2.46}, "Al-rich (where Ni vacancies cost nothing)": {"r²SCAN": 3.82, "PBEsol": 3.76, "RPBE": 3.45, "optB86b-vdW": 3.52}}, "the lone vacancy": "It rebuilds itself, which gains 0.47 eV in r²SCAN with the quicker settings. Empty or shared site: Ni. An atom of Ni stands on a site of Al.", "binding energy of the lowest pair, eV": {"r²SCAN": 0.33, "PBEsol": 0.34, "RPBE": 0.31, "optB86b-vdW": 0.34}, "activation energy at a fixed concentration of vacancies, eV": {"r²SCAN": 1.81, "PBEsol": 1.76, "RPBE": 1.59, "optB86b-vdW": 1.64}, "the path's highest hop that moves the guest": {"in which": "the guest moves 2.62 Å", "its top over the lowest pair, eV": {"r²SCAN": 2.08, "PBEsol": 2.1, "RPBE": 1.9, "optB86b-vdW": 1.99}}, "directions": "That barrier is for travel in all three dimensions.", "agreement": "r²SCAN, PBEsol, RPBE and optB86b-vdW put the migration barrier from 1.90 to 2.14 eV, a spread of 11% of r²SCAN's value."}, "rates": {"about": "Each is log₁₀ of a rate in s⁻¹, as ν exp(−E/kT) with that functional's energy. ν is 5.7 THz, the frequency in a sine-shaped well of the limiting hop's r²SCAN height, length and mass. That leaves out the entropy and the number of equivalent hops, which can add two or more decades, and an error of 0.1 eV is 0.75 decades at 400 °C.", "one pair's passages over the highest saddle": {"100 °C": {"r²SCAN": -16.2, "PBEsol": -15.6, "RPBE": -12.9, "optB86b-vdW": -14.1}, "400 °C": {"r²SCAN": -3.3, "PBEsol": -3.0, "RPBE": -1.5, "optB86b-vdW": -2.1}, "800 °C": {"r²SCAN": 2.7, "PBEsol": 2.9, "RPBE": 3.8, "optB86b-vdW": 3.4}}}, "the lowest form, in r²SCAN": {"form": "The guest is on a site of Al, 0.17 Å from its centre. Empty or shared site: Ni (4.6 Å from the guest). An atom of Ni (2.6 Å from the guest) stands on a site of Al.", "guest's nearest atoms' distances, Å": {"Ni": [2.48, 2.49, 2.49, 2.49, 2.55, 2.56, 2.56, 2.56, 2.63], "Al": [2.91, 2.92, 2.92, 2.92, 3.02]}, "guest's Bader charge, e": 1.2, "guest's Bader volume, Å³": 12.9, "guest's moment, μB": 0.0, "relaxation volume, Å³": -0.1, "atoms around the guest (x y z from it, Å)": "Ni -1.54 -1.18 -1.54; Ni 1.52 -1.26 1.51; Ni -1.51 -1.27 1.52; Ni 1.53 -1.27 -1.50; Ni -1.43 1.55 -1.44; Ni -1.42 1.57 1.44; Ni 1.44 1.57 -1.42; Ni 1.43 1.57 1.43; Ni -0.05 -2.63 -0.04; Al 0.01 0.17 -2.91; Al -2.91 0.17 0.01; Al 0.00 0.17 2.91; Al 2.92 0.17 0.00; Al 0.00 3.02 0.00"}, "the highest saddle, in r²SCAN": {"on a hop in which": "an atom of Al moves 2.8 Å", "that atom's nearest atoms' distances, Å": {"Ni": [2.28, 2.29, 2.29, 2.3]}, "guest's nearest atoms' distances, Å": {"Ni": [2.47, 2.47, 2.5, 2.51, 2.53, 2.53, 2.55, 2.55], "Al": [2.84, 2.92, 2.95, 2.95, 2.96, 3.05]}, "guest's Bader charge, e": 1.18, "guest's Bader volume, Å³": 13.2, "guest's moment, μB": 0.0, "relaxation volume, Å³": 6.1, "atoms around the guest (x y z from it, Å)": "Ni 1.37 -1.45 -1.45; Ni 1.37 1.45 -1.45; Ni 1.16 -1.70 1.42; Ni 1.19 1.69 1.41; Ni -1.51 1.46 1.41; Ni -1.52 -1.46 1.41; Ni -1.52 -1.41 -1.48; Ni -1.52 1.42 -1.48; Al -0.03 0.00 2.84; Al -0.06 0.00 -2.92; Al -0.12 2.94 -0.08; Al -0.13 -2.94 -0.09; Al -2.96 0.00 -0.03; Al 2.71 -0.02 1.40"}, "path": {"about": "Energies here are r²SCAN's with the quicker settings, over form A, which is the lowest with the final ones. These hops can be repeated without end, and each round advances the guest by 1.65 Å along [1 -1 -1] on average.", "forms": {"A": {"energy, eV": 0.0, "form": "The guest is on a site of Al, 0.17 Å from its centre. Empty or shared site: Ni (4.6 Å from the guest). An atom of Ni (2.6 Å from the guest) stands on a site of Al."}, "B": {"energy, eV": 0.72, "form": "The guest is on a site of Al, 0.12 Å from its centre. Empty site: Al (2.7 Å from the guest)."}, "C": {"energy, eV": 0.72, "form": "The guest is on a site of Al, 0.03 Å from its centre. Empty site: Al (4.0 Å from the guest)."}}, "hops": [{"from": "A", "to": "B", "in which": "an atom of Ni moves 2.43 Å", "top, eV": 1.24}, {"from": "B", "to": "C", "in which": "an atom of Al moves 2.8 Å", "top, eV": 2.14}, {"from": "C", "to": "B", "in which": "an atom of Al moves 2.8 Å", "top, eV": 2.14}, {"from": "B", "to": "B", "in which": "the guest moves 2.62 Å", "top, eV": 2.03}, {"from": "B", "to": "A", "in which": "an atom of Ni moves 2.43 Å", "top, eV": 1.24}]}, "notes_on_the_results": {"doubts": ["A host atom's hop limits the path, and atoms can take wrong sites well under its top. Cycles with two host atoms on wrong sites weren't tried, so the barrier is an upper bound."]}, "run_times": ["r²SCAN relaxation of the perfect supercell, in our DFT code (108 atoms): 32 s on 16 vCPUs (AMD EPYC).", "r²SCAN single points at the full cutoff, on the fine mesh with a search for lower electronic states, and on the coarse mesh, in our DFT code, 6 runs (107 to 108 atoms): 1,017 to 1,827 s each on 16 vCPUs (AMD EPYC).", "single points in PBEsol, RPBE, optB86b-vdW, in our DFT code, 4 runs (107 to 108 atoms): 93 to 625 s each on 8 vCPUs (AMD EPYC).", "relaxations of a reference crystal or molecule in each functional, in our DFT code, 8 runs (1 to 4 atoms): 4 to 18 s each on 8 vCPUs (AMD EPYC).", "a search for forms and paths with the learned potential PET-OMat-S 1.0, which only proposes structures (107 atoms): 515 s on 8 vCPUs (AMD EPYC).", "a stretch of the search for the lowest path, which is many r²SCAN relaxations and elastic bands, in our DFT code (107 atoms): 1,044 s on 16 vCPUs (AMD EPYC).", "r²SCAN single points at the full cutoff, on the fine mesh with a search for lower electronic states, and on the coarse mesh, in our DFT code (107 atoms): 830 s on 32 vCPUs (AMD EPYC).", "a search for single sites' forms with the learned potential PET-OMat-S 1.0, which only proposes structures, 2 runs (107 to 108 atoms): 90 to 195 s each on 4 vCPUs (AMD EPYC).", "r²SCAN relaxations of one site, in our DFT code, 2 runs (107 to 108 atoms): 54 to 146 s each on 8 vCPUs (AMD EPYC)."]}